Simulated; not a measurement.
{"formula": "CaGd2O4", "space_group": "Fd-3m", "property": "band gap", "method": {"name": "HSE06, without phonons or spin–orbit coupling", "program": "dft"}, "notes": ["HSE06 with spin–orbit coupling isn't set up here for magnets.", "The remaining notes are on the crystal's structure and ground state.", "r²SCAN can choose the wrong magnetic order, or give one to a crystal that really has none."], "structure": {"origin_choice": 2, "cell": {"a": 9.734}, "sites": [["Ca", "8a", 0.125, 0.125, 0.125], ["Gd", "16d", 0.5, 0.5, 0.5], ["O", "32e", 0.262, 0.262, 0.262]], "relaxed_in": "r²SCAN", "starting_structure": "a calculated one from the Materials Project"}, "values": {"band_gap_eV": 5.36, "gap_type": "indirect", "valence_top_at": "X", "conduction_bottom_at": "Γ", "least_direct_gap_eV": 5.49, "least_direct_gap_at": "Γ", "band_gap_with_spin_orbit_eV": null}, "ground_state": {"method": "r²SCAN", "program": "dft", "energy_above_hull_meV_per_atom": 78, "band_gap_eV": 4.26, "magnetic_order": "antiferromagnetic"}, "notes_on_the_results": {"on_the_method": {"known_error": "In our tests on crystals other than halides to which it gave 4 to 6 eV, HSE06 missed 14 measured band gaps by 0.4 eV on average, nearly always too narrow, and 28 edges of absorption by as much, either way."}}, "run_times": {"this_property": ["HSE06 single point with band energies (14 atoms, 3×3×3 k-mesh, bands at 2 k-points, spin-polarised): 29 s on 16 vCPUs (AMD EPYC)."]}}